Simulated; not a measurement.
{"material": "amorphous Nb₀.₇Zr₀.₃O₂.₀₁N₀.₂₂ on GaN", "family": "amorphous insulators on GaN and silicon carbide", "design": {"channel": "GaN", "host": "Nb", "guest": "Zr", "share": 0.3, "nitrogen": 0.1}, "what": "one periodic stack of amorphous Nb₀.₇Zr₀.₃O₂.₀₁N₀.₂₂ and GaN(0001), with two interfaces", "formula": "Ga120Nb23Zr10H18N129O73", "method": "Quenched from the melt with the learned potential PET-MAD, and partly relaxed in r²SCAN with the channel's inner planes held. The barriers use this stack's line-up, HSE06 edges for the channel, and dielectric-dependent PBE0 edges for the vibrating glass. The channel is two mirrored halves, whose backs are capped with hydrogen and face each other across a gap.", "check_against_measurements": {"summary": "Barriers for holes were compared with 18 photoemission values from three groups, mostly of simple oxides on GaN. A change of insulator within one group's values was 0.63 eV off, against 1.03 eV for predicting no change, but among the metal oxides alone it was hardly better than predicting no change. Barriers for electrons failed the same check (1.6 eV off, no better than no change), and oxynitrides, the interface's own dipole and the other properties are unchecked.", "properties": {"barrier for holes": {"bar": "missed, with an error in a change of 0.63 eV, where 0.5 was allowed and predicting no change gives 1.03", "least_change_taken_as_resolved": "0.65 eV"}}, "failed": {"barrier for electrons": "an error in a change of 1.63 eV, against a bar of 0.50 and 1.60 for predicting no change"}}, "known_limit": "Against 12 measured cases on GaN and SiC, ten of this method's conduction edges were within about 0.8 eV, as often high as low. MgO's was about 3 eV too low, and that of an oxide of Al and Ti 1.5 eV too high. So a change in the barrier for electrons between insulators was no better than predicting none.", "caveats": ["By our own rule, a cell is partly crystallised if its cations' strongest Bragg peak is over half a perfect crystal's. Glassy ones have 0.15 to 0.4 of it, and some lie between.", "The hybrid's gaps of these glasses can miss those of real films by about 2 eV either way. Silica's is 9.9 eV against a measured 8.9 (Afanas'ev and Stesmans, 2000), and MgO's barriers on GaN are 2.3 eV for holes and 0.1 for electrons, against a measured 1.2 and 2.8 (Supardan and colleagues, 2019)."], "quench_ps": 13.8, "partly_crystallised": false, "strongest_bragg_peak_of_the_cations": 0.235, "barriers_ev": {"electrons": 0.336, "holes": 0.815}, "r2scan_gap_at_one_k_point_ev": 2.113, "largest_force_left_ev_angstrom": 0.051, "structure_from_learned_potential": {"lattice_angstrom": [[9.567, 5.524, 0.0], [-9.567, 5.524, 0.0], [0.0, 0.0, 50.235]], "sites_fractional": [["Ga", 0.9982, 0.499, 0.5576], ["Ga", 0.1655, 0.8331, 0.5582], ["Ga", 0.0009, 0.0022, 0.5593], ["Ga", 0.1652, 0.338, 0.5556], ["Ga", 0.3342, 0.6654, 0.5566], ["Ga", 0.334, 0.1654, 0.56], ["Ga", 0.4943, 0.4947, 0.5582], ["Ga", 0.6658, 0.8348, 0.558], ["Ga", 0.4955, 0.9949, 0.5589], ["Ga", 0.6677, 0.3364, 0.5601], ["Ga", 0.8321, 0.6735, 0.5604], ["Ga", 0.8352, 0.1694, 0.5598], ["N", 0.1659, 0.6655, 0.5459], ["N", 0.3335, 0.0009, 0.5456], ["N", 0.1686, 0.1679, 0.5465], ["N", 0.3338, 0.5003, 0.5438], ["N", 0.5002, 0.8339, 0.5447], ["N", 0.501, 0.3304, 0.5462], ["N", 0.6612, 0.6646, 0.5464], ["N", 0.8344, 0.0024, 0.5463], ["N", 0.6652, 0.1669, 0.5481], ["N", 0.8303, 0.5045, 0.5469], ["N", 0.9994, 0.8362, 0.546], ["N", 0.9954, 0.3329, 0.5442], ["Ga", 0.1665, 0.6665, 0.5068], ["Ga", 0.3336, 0.0005, 0.507], ["Ga", 0.1672, 0.166, 0.5072], ["Ga", 0.334, 0.5003, 0.5059], ["Ga", 0.5004, 0.8337, 0.5064], ["Ga", 0.5002, 0.3324, 0.5072], ["Ga", 0.666, 0.6662, 0.5073], ["Ga", 0.8339, 0.0007, 0.5072], ["Ga", 0.6666, 0.1669, 0.5078], ["Ga", 0.8322, 0.5008, 0.5075], ["Ga", 0.9996, 0.8337, 0.5072], ["Ga", 0.9988, 0.333, 0.5061], ["N", 0.0, 0.5, 0.4941], ["N", 0.1667, 0.8333, 0.4941], ["N", 0.0, 0.0, 0.4941], ["N", 0.1667, 0.3333, 0.4941], ["N", 0.3333, 0.6667, 0.4941], ["N", 0.3333, 0.1667, 0.4941], ["N", 0.5, 0.5, 0.4941], ["N", 0.6667, 0.8333, 0.4941], ["N", 0.5, 0.0, 0.4941], ["N", 0.6667, 0.3333, 0.4941], ["N", 0.8333, 0.6667, 0.4941], ["N", 0.8333, 0.1667, 0.4941], ["Ga", 0.0, 0.5, 0.4551], ["Ga", 0.1667, 0.8333, 0.4551], ["Ga", 0.0, 0.0, 0.4551], ["Ga", 0.1667, 0.3333, 0.4551], ["Ga", 0.3333, 0.6667, 0.4551], ["Ga", 0.3333, 0.1667, 0.4551], ["Ga", 0.5, 0.5, 0.4551], ["Ga", 0.6667, 0.8333, 0.4551], ["Ga", 0.5, 0.0, 0.4551], ["Ga", 0.6667, 0.3333, 0.4551], ["Ga", 0.8333, 0.6667, 0.4551], ["Ga", 0.8333, 0.1667, 0.4551], ["N", 0.1667, 0.6667, 0.4424], ["N", 0.3333, 1.0, 0.4424], ["N", 0.1667, 0.1667, 0.4424], ["N", 0.3333, 0.5, 0.4424], ["N", 0.5, 0.8333, 0.4424], ["N", 0.5, 0.3333, 0.4424], ["N", 0.6667, 0.6667, 0.4424], ["N", 0.8333, 1.0, 0.4424], ["N", 0.6667, 0.1667, 0.4424], ["N", 0.8333, 0.5, 0.4424], ["N", 0.0, 0.8333, 0.4424], ["N", 1.0, 0.3333, 0.4424], ["Ga", 0.1667, 0.6667, 0.4034], ["Ga", 0.3333, 1.0, 0.4034], ["Ga", 0.1667, 0.1667, 0.4034], ["Ga", 0.3333, 0.5, 0.4034], ["Ga", 0.5, 0.8333, 0.4034], ["Ga", 0.5, 0.3333, 0.4034], ["Ga", 0.6667, 0.6667, 0.4034], ["Ga", 0.8333, 1.0, 0.4034], ["Ga", 0.6667, 0.1667, 0.4034], ["Ga", 0.8333, 0.5, 0.4034], ["Ga", 0.0, 0.8333, 0.4034], ["Ga", 1.0, 0.3333, 0.4034], ["N", 0.0, 0.5, 0.3907], ["N", 0.1667, 0.8333, 0.3907], ["N", 0.0, 0.0, 0.3907], ["N", 0.1667, 0.3333, 0.3907], ["N", 0.3333, 0.6667, 0.3907], ["N", 0.3333, 0.1667, 0.3907], ["N", 0.5, 0.5, 0.3907], ["N", 0.6667, 0.8333, 0.3907], ["N", 0.5, 0.0, 0.3907], ["N", 0.6667, 0.3333, 0.3907], ["N", 0.8333, 0.6667, 0.3907], ["N", 0.8333, 0.1667, 0.3907], ["Ga", 0.0, 0.5, 0.3517], ["Ga", 0.1667, 0.8333, 0.3517], ["Ga", 0.0, 0.0, 0.3517], ["Ga", 0.1667, 0.3333, 0.3517], ["Ga", 0.3333, 0.6667, 0.3517], ["Ga", 0.3333, 0.1667, 0.3517], ["Ga", 0.5, 0.5, 0.3517], ["Ga", 0.6667, 0.8333, 0.3517], ["Ga", 0.5, 0.0, 0.3517], ["Ga", 0.6667, 0.3333, 0.3517], ["Ga", 0.8333, 0.6667, 0.3517], ["Ga", 0.8333, 0.1667, 0.3517], ["N", 0.1667, 0.6667, 0.339], ["N", 0.3333, 1.0, 0.339], ["N", 0.1667, 0.1667, 0.339], ["N", 0.3333, 0.5, 0.339], ["N", 0.5, 0.8333, 0.339], ["N", 0.5, 0.3333, 0.339], ["N", 0.6667, 0.6667, 0.339], ["N", 0.8333, 1.0, 0.339], ["N", 0.6667, 0.1667, 0.339], ["N", 0.8333, 0.5, 0.339], ["N", 0.0, 0.8333, 0.339], ["N", 1.0, 0.3333, 0.339], ["H", 0.3333, 1.0, 0.3187], ["H", 0.1667, 0.1667, 0.3187], ["H", 0.3333, 0.5, 0.3187], ["H", 0.5, 0.8333, 0.3187], ["H", 0.6667, 0.6667, 0.3187], ["H", 0.6667, 0.1667, 0.3187], ["H", 0.8333, 0.5, 0.3187], ["H", 0.0, 0.8333, 0.3187], ["H", 1.0, 0.3333, 0.3187], ["Ga", 0.0067, 0.5065, 0.9999], ["Ga", 0.174, 0.841, 0.9996], ["Ga", 0.0037, 0.0045, 0.0009], ["Ga", 0.1691, 0.3372, 0.0008], ["Ga", 0.3397, 0.6752, 0.999], ["Ga", 0.3356, 0.1725, 0.0008], ["Ga", 0.5024, 0.5003, 0.9991], ["Ga", 0.6702, 0.838, 0.0016], ["Ga", 0.5042, 0.0048, 0.0009], ["Ga", 0.6737, 0.3332, 0.0015], ["Ga", 0.8367, 0.6692, 0.0016], ["Ga", 0.8384, 0.1683, 0.9981], ["N", 0.1728, 0.6735, 0.0125], ["N", 0.3368, 0.0062, 0.013], ["N", 0.1697, 0.1713, 0.0136], ["N", 0.3386, 0.5068, 0.0117], ["N", 0.5021, 0.8372, 0.0136], ["N", 0.5056, 0.3363, 0.0129], ["N", 0.6669, 0.668, 0.0127], ["N", 0.8372, 0.0034, 0.0133], ["N", 0.6731, 0.1674, 0.0132], ["N", 0.8398, 0.5028, 0.0134], ["N", 0.0054, 0.8372, 0.0122], ["N", 0.0031, 0.3384, 0.0123], ["Ga", 0.1678, 0.6677, 0.0514], ["Ga", 0.3338, 0.0007, 0.0517], ["Ga", 0.1671, 0.1673, 0.052], ["Ga", 0.3345, 0.5016, 0.0511], ["Ga", 0.4997, 0.8335, 0.0519], ["Ga", 0.5008, 0.3339, 0.0517], ["Ga", 0.666, 0.6664, 0.0516], ["Ga", 0.8338, 0.001, 0.0517], ["Ga", 0.6679, 0.1664, 0.0517], ["Ga", 0.8346, 0.5002, 0.052], ["Ga", 0.0012, 0.8341, 0.0515], ["Ga", 0.9999, 0.3337, 0.0513], ["N", 0.0, 0.5, 0.0644], ["N", 0.1667, 0.8333, 0.0644], ["N", 0.0, 0.0, 0.0644], ["N", 0.1667, 0.3333, 0.0644], ["N", 0.3333, 0.6667, 0.0644], ["N", 0.3333, 0.1667, 0.0644], ["N", 0.5, 0.5, 0.0644], ["N", 0.6667, 0.8333, 0.0644], ["N", 0.5, 0.0, 0.0644], ["N", 0.6667, 0.3333, 0.0644], ["N", 0.8333, 0.6667, 0.0644], ["N", 0.8333, 0.1667, 0.0644], ["Ga", 0.0, 0.5, 0.1034], ["Ga", 0.1667, 0.8333, 0.1034], ["Ga", 0.0, 0.0, 0.1034], ["Ga", 0.1667, 0.3333, 0.1034], ["Ga", 0.3333, 0.6667, 0.1034], ["Ga", 0.3333, 0.1667, 0.1034], ["Ga", 0.5, 0.5, 0.1034], ["Ga", 0.6667, 0.8333, 0.1034], ["Ga", 0.5, 0.0, 0.1034], ["Ga", 0.6667, 0.3333, 0.1034], ["Ga", 0.8333, 0.6667, 0.1034], ["Ga", 0.8333, 0.1667, 0.1034], ["N", 0.1667, 0.6667, 0.1161], ["N", 0.3333, 1.0, 0.1161], ["N", 0.1667, 0.1667, 0.1161], ["N", 0.3333, 0.5, 0.1161], ["N", 0.5, 0.8333, 0.1161], ["N", 0.5, 0.3333, 0.1161], ["N", 0.6667, 0.6667, 0.1161], ["N", 0.8333, 1.0, 0.1161], ["N", 0.6667, 0.1667, 0.1161], ["N", 0.8333, 0.5, 0.1161], ["N", 0.0, 0.8333, 0.1161], ["N", 1.0, 0.3333, 0.1161], ["Ga", 0.1667, 0.6667, 0.1551], ["Ga", 0.3333, 1.0, 0.1551], ["Ga", 0.1667, 0.1667, 0.1551], ["Ga", 0.3333, 0.5, 0.1551], ["Ga", 0.5, 0.8333, 0.1551], ["Ga", 0.5, 0.3333, 0.1551], ["Ga", 0.6667, 0.6667, 0.1551], ["Ga", 0.8333, 1.0, 0.1551], ["Ga", 0.6667, 0.1667, 0.1551], ["Ga", 0.8333, 0.5, 0.1551], ["Ga", 0.0, 0.8333, 0.1551], ["Ga", 1.0, 0.3333, 0.1551], ["N", 0.0, 0.5, 0.1678], ["N", 0.1667, 0.8333, 0.1678], ["N", 0.0, 0.0, 0.1678], ["N", 0.1667, 0.3333, 0.1678], ["N", 0.3333, 0.6667, 0.1678], ["N", 0.3333, 0.1667, 0.1678], ["N", 0.5, 0.5, 0.1678], ["N", 0.6667, 0.8333, 0.1678], ["N", 0.5, 0.0, 0.1678], ["N", 0.6667, 0.3333, 0.1678], ["N", 0.8333, 0.6667, 0.1678], ["N", 0.8333, 0.1667, 0.1678], ["Ga", 0.0, 0.5, 0.2068], ["Ga", 0.1667, 0.8333, 0.2068], ["Ga", 0.0, 0.0, 0.2068], ["Ga", 0.1667, 0.3333, 0.2068], ["Ga", 0.3333, 0.6667, 0.2068], ["Ga", 0.3333, 0.1667, 0.2068], ["Ga", 0.5, 0.5, 0.2068], ["Ga", 0.6667, 0.8333, 0.2068], ["Ga", 0.5, 0.0, 0.2068], ["Ga", 0.6667, 0.3333, 0.2068], ["Ga", 0.8333, 0.6667, 0.2068], ["Ga", 0.8333, 0.1667, 0.2068], ["N", 0.1667, 0.6667, 0.2195], ["N", 0.3333, 1.0, 0.2195], ["N", 0.1667, 0.1667, 0.2195], ["N", 0.3333, 0.5, 0.2195], ["N", 0.5, 0.8333, 0.2195], ["N", 0.5, 0.3333, 0.2195], ["N", 0.6667, 0.6667, 0.2195], ["N", 0.8333, 1.0, 0.2195], ["N", 0.6667, 0.1667, 0.2195], ["N", 0.8333, 0.5, 0.2195], ["N", 0.0, 0.8333, 0.2195], ["N", 1.0, 0.3333, 0.2195], ["H", 0.3333, 1.0, 0.2398], ["H", 0.1667, 0.1667, 0.2398], ["H", 0.3333, 0.5, 0.2398], ["H", 0.5, 0.8333, 0.2398], ["H", 0.6667, 0.6667, 0.2398], ["H", 0.6667, 0.1667, 0.2398], ["H", 0.8333, 0.5, 0.2398], ["H", 0.0, 0.8333, 0.2398], ["H", 1.0, 0.3333, 0.2398], ["O", 0.5356, 0.7505, 0.914], ["Nb", 0.9596, 0.1101, 0.9383], ["O", 0.0051, 0.0236, 0.9646], ["N", 0.4938, 0.4467, 0.6458], ["Zr", 0.6837, 0.4967, 0.9451], ["O", 0.3973, 0.9037, 0.9176], ["O", 0.3503, 0.713, 0.9615], ["Nb", 0.7933, 0.4015, 0.7074], ["O", 0.8555, 0.7595, 0.6521], ["O", 0.3645, 0.6554, 0.593], ["O", 0.9015, 0.0567, 0.6439], ["O", 0.4666, 0.9474, 0.595], ["Nb", 0.8673, 0.3432, 0.7695], ["O", 0.6465, 0.4307, 0.8186], ["Zr", 0.881, 0.6015, 0.893], ["N", 0.4554, 0.6717, 0.6904], ["O", 0.5587, 0.1779, 0.9216], ["Nb", 0.55, 0.4765, 0.8452], ["O", 0.4238, 0.0823, 0.8713], ["O", 0.1726, 0.8437, 0.5939], ["O", 0.5183, 0.5969, 0.8227], ["O", 0.8516, 0.9561, 0.9162], ["Nb", 0.0335, 0.207, 0.6149], ["Zr", 0.8482, 0.528, 0.8288], ["O", 0.7463, 0.1633, 0.7401], ["N", 0.3813, 0.6256, 0.6407], ["O", 0.7251, 0.6251, 0.9128], ["Nb", 0.7932, 0.0112, 0.7961], ["O", 0.8281, 0.7235, 0.5949], ["O", 0.924, 0.9886, 0.817], ["O", 0.445, 0.1598, 0.6432], ["Nb", 0.2909, 0.1279, 0.8821], ["O", 0.2051, 0.2852, 0.6357], ["O", 0.3296, 0.1789, 0.9638], ["O", 0.8148, 0.646, 0.9659], ["N", 0.4299, 0.893, 0.6441], ["Zr", 0.301, 0.9633, 0.621], ["O", 0.5313, 0.6185, 0.8723], ["O", 0.9312, 0.486, 0.8628], ["O", 0.7308, 0.2178, 0.8823], ["O", 0.6411, 0.8024, 0.6415], ["Nb", 0.3079, 0.3272, 0.9392], ["N", 0.8596, 0.1779, 0.9609], ["O", 0.2167, 0.9941, 0.9077], ["O", 0.6821, 0.0319, 0.6818], ["O", 0.3516, 0.155, 0.5974], ["O", 0.6144, 0.2723, 0.6947], ["Nb", 0.3263, 0.5728, 0.8879], ["Nb", 0.8555, 0.1583, 0.6697], ["N", 0.1544, 0.3604, 0.5924], ["Nb", 0.3196, 0.459, 0.6163], ["O", 0.3992, 0.3212, 0.8588], ["Nb", 0.5462, 0.7627, 0.8422], ["Nb", 0.3496, 0.7605, 0.6761], ["O", 0.9271, 0.1902, 0.8538], ["O", 0.7508, 0.8374, 0.855], ["O", 0.1921, 0.3429, 0.9645], ["O", 0.24, 0.6287, 0.9117], ["Zr", 0.8315, 0.8548, 0.6211], ["O", 0.4969, 0.4644, 0.9616], ["Nb", 0.5317, 0.6294, 0.6615], ["Nb", 0.4944, 0.8099, 0.6164], ["N", 0.8409, 0.9881, 0.7618], ["Zr", 0.5394, 0.0946, 0.6716], ["O", 0.4976, 0.0076, 0.9643], ["Nb", 0.5668, 0.0523, 0.8895], ["Nb", 0.4996, 0.3223, 0.6197], ["O", 0.8711, 0.5834, 0.6949], ["Nb", 0.5243, 0.8596, 0.9418], ["Zr", 0.989, 0.6936, 0.6618], ["O", 0.3638, 0.6916, 0.8547], ["O", 0.4025, 0.927, 0.6946], ["O", 0.0074, 0.3107, 0.7541], ["O", 0.8606, 0.197, 0.5966], ["O", 0.1585, 0.6628, 0.6761], ["O", 0.5826, 0.9248, 0.8677], ["O", 0.9405, 0.2674, 0.9122], ["O", 0.6672, 0.344, 0.6009], ["O", 0.0516, 0.7009, 0.9157], ["Nb", 0.9512, 0.3191, 0.8756], ["O", 0.9952, 0.0297, 0.5971], ["O", 0.6954, 0.3368, 0.9649], ["O", 0.0484, 0.5515, 0.9632], ["O", 0.8059, 0.4436, 0.9192], ["O", 0.9499, 0.7411, 0.8289], ["O", 0.7205, 0.2056, 0.6466], ["O", 0.1515, 0.8745, 0.648], ["O", 0.1301, 0.0391, 0.8574], ["O", 0.9251, 0.4678, 0.7992], ["Zr", 0.3694, 0.0568, 0.9378], ["N", 0.4517, 0.4394, 0.5948], ["O", 0.8976, 0.3258, 0.6931], ["O", 0.92, 0.8028, 0.8812], ["O", 0.3635, 0.4717, 0.9145], ["O", 0.2031, 0.8577, 0.9618], ["O", 0.7277, 0.5423, 0.8626], ["O", 0.7892, 0.1781, 0.7949], ["O", 0.6666, 0.8608, 0.5949], ["O", 0.1396, 0.1993, 0.9203], ["O", 0.614, 0.8741, 0.8104], ["Nb", 0.1681, 0.6944, 0.9413], ["O", 0.8875, 0.5126, 0.6416], ["Zr", 0.7207, 0.786, 0.8958], ["Zr", 0.7607, 0.2457, 0.934], ["Nb", 0.8893, 0.1326, 0.736], ["O", 0.9613, 0.4745, 0.5933], ["O", 0.1621, 0.4272, 0.8743], ["O", 0.9373, 0.1115, 0.7007], ["O", 0.9805, 0.3182, 0.6403], ["Nb", 0.8519, 0.3622, 0.6208], ["N", 0.8042, 0.4243, 0.7456], ["Nb", 0.9524, 0.8916, 0.8466], ["O", 0.6464, 0.8493, 0.9656], ["O", 0.6649, 0.0288, 0.921], ["O", 0.3881, 0.2476, 0.9132]]}, "structure_after_r2scan": {"lattice_angstrom": [[9.567, 5.524, 0.0], [-9.567, 5.524, 0.0], [0.0, 0.0, 50.235]], "sites_fractional": [["Ga", 0.9981, 0.4984, 0.5576], ["Ga", 0.1653, 0.8325, 0.5582], ["Ga", 0.001, 0.0012, 0.559], ["Ga", 0.1645, 0.3368, 0.5554], ["Ga", 0.3345, 0.6645, 0.5568], ["Ga", 0.3346, 0.1646, 0.5599], ["Ga", 0.4939, 0.4928, 0.5581], ["Ga", 0.6657, 0.8341, 0.5581], ["Ga", 0.4951, 0.9929, 0.5589], ["Ga", 0.6676, 0.3351, 0.5605], ["Ga", 0.8317, 0.6723, 0.5601], ["Ga", 0.8354, 0.1683, 0.5597], ["N", 0.1661, 0.6647, 0.546], ["N", 0.3337, 0.9999, 0.5456], ["N", 0.1689, 0.1672, 0.5464], ["N", 0.3337, 0.4993, 0.5439], ["N", 0.5002, 0.8324, 0.5447], ["N", 0.5016, 0.3292, 0.5461], ["N", 0.6609, 0.6638, 0.5464], ["N", 0.8344, 0.0015, 0.5462], ["N", 0.6651, 0.1658, 0.5482], ["N", 0.8301, 0.5031, 0.5469], ["N", 0.9993, 0.8353, 0.5458], ["N", 0.9949, 0.3322, 0.5441], ["Ga", 0.1666, 0.6665, 0.5069], ["Ga", 0.3337, 0.0004, 0.5071], ["Ga", 0.1673, 0.166, 0.5072], ["Ga", 0.3341, 0.5003, 0.5059], ["Ga", 0.5004, 0.8336, 0.5065], ["Ga", 0.5003, 0.3324, 0.5072], ["Ga", 0.6659, 0.6662, 0.5074], ["Ga", 0.8338, 0.0006, 0.5072], ["Ga", 0.6665, 0.1668, 0.5079], ["Ga", 0.8321, 0.5006, 0.5075], ["Ga", 0.9997, 0.8336, 0.5071], ["Ga", 0.9987, 0.333, 0.5061], ["N", 0.0, 0.5, 0.4941], ["N", 0.1667, 0.8333, 0.4941], ["N", 0.0, 0.0, 0.4941], ["N", 0.1667, 0.3333, 0.4941], ["N", 0.3333, 0.6667, 0.4941], ["N", 0.3333, 0.1667, 0.4941], ["N", 0.5, 0.5, 0.4941], ["N", 0.6667, 0.8333, 0.4941], ["N", 0.5, 0.0, 0.4941], ["N", 0.6667, 0.3333, 0.4941], ["N", 0.8333, 0.6667, 0.4941], ["N", 0.8333, 0.1667, 0.4941], ["Ga", 0.0, 0.5, 0.4551], ["Ga", 0.1667, 0.8333, 0.4551], ["Ga", 0.0, 0.0, 0.4551], ["Ga", 0.1667, 0.3333, 0.4551], ["Ga", 0.3333, 0.6667, 0.4551], ["Ga", 0.3333, 0.1667, 0.4551], ["Ga", 0.5, 0.5, 0.4551], ["Ga", 0.6667, 0.8333, 0.4551], ["Ga", 0.5, 0.0, 0.4551], ["Ga", 0.6667, 0.3333, 0.4551], ["Ga", 0.8333, 0.6667, 0.4551], ["Ga", 0.8333, 0.1667, 0.4551], ["N", 0.1667, 0.6667, 0.4424], ["N", 0.3333, 1.0, 0.4424], ["N", 0.1667, 0.1667, 0.4424], ["N", 0.3333, 0.5, 0.4424], ["N", 0.5, 0.8333, 0.4424], ["N", 0.5, 0.3333, 0.4424], ["N", 0.6667, 0.6667, 0.4424], ["N", 0.8333, 1.0, 0.4424], ["N", 0.6667, 0.1667, 0.4424], ["N", 0.8333, 0.5, 0.4424], ["N", 0.0, 0.8333, 0.4424], ["N", 1.0, 0.3333, 0.4424], ["Ga", 0.1667, 0.6667, 0.4034], ["Ga", 0.3333, 1.0, 0.4034], ["Ga", 0.1667, 0.1667, 0.4034], ["Ga", 0.3333, 0.5, 0.4034], ["Ga", 0.5, 0.8333, 0.4034], ["Ga", 0.5, 0.3333, 0.4034], ["Ga", 0.6667, 0.6667, 0.4034], ["Ga", 0.8333, 1.0, 0.4034], ["Ga", 0.6667, 0.1667, 0.4034], ["Ga", 0.8333, 0.5, 0.4034], ["Ga", 0.0, 0.8333, 0.4034], ["Ga", 1.0, 0.3333, 0.4034], ["N", 0.0, 0.5, 0.3907], ["N", 0.1667, 0.8333, 0.3907], ["N", 0.0, 0.0, 0.3907], ["N", 0.1667, 0.3333, 0.3907], ["N", 0.3333, 0.6667, 0.3907], ["N", 0.3333, 0.1667, 0.3907], ["N", 0.5, 0.5, 0.3907], ["N", 0.6667, 0.8333, 0.3907], ["N", 0.5, 0.0, 0.3907], ["N", 0.6667, 0.3333, 0.3907], ["N", 0.8333, 0.6667, 0.3907], ["N", 0.8333, 0.1667, 0.3907], ["Ga", 0.0, 0.5, 0.3517], ["Ga", 0.1667, 0.8333, 0.3517], ["Ga", 0.0, 0.0, 0.3517], ["Ga", 0.1667, 0.3333, 0.3517], ["Ga", 0.3333, 0.6667, 0.3517], ["Ga", 0.3333, 0.1667, 0.3517], ["Ga", 0.5, 0.5, 0.3517], ["Ga", 0.6667, 0.8333, 0.3517], ["Ga", 0.5, 0.0, 0.3517], ["Ga", 0.6667, 0.3333, 0.3517], ["Ga", 0.8333, 0.6667, 0.3517], ["Ga", 0.8333, 0.1667, 0.3517], ["N", 0.1667, 0.6667, 0.339], ["N", 0.3333, 1.0, 0.339], ["N", 0.1667, 0.1667, 0.339], ["N", 0.3333, 0.5, 0.339], ["N", 0.5, 0.8333, 0.339], ["N", 0.5, 0.3333, 0.339], ["N", 0.6667, 0.6667, 0.339], ["N", 0.8333, 1.0, 0.339], ["N", 0.6667, 0.1667, 0.339], ["N", 0.8333, 0.5, 0.339], ["N", 0.0, 0.8333, 0.339], ["N", 1.0, 0.3333, 0.339], ["H", 0.3333, 1.0, 0.3187], ["H", 0.1667, 0.1667, 0.3187], ["H", 0.3333, 0.5, 0.3187], ["H", 0.5, 0.8333, 0.3187], ["H", 0.6667, 0.6667, 0.3187], ["H", 0.6667, 0.1667, 0.3187], ["H", 0.8333, 0.5, 0.3187], ["H", 0.0, 0.8333, 0.3187], ["H", 1.0, 0.3333, 0.3187], ["Ga", 0.0047, 0.5036, 1.0], ["Ga", 0.1696, 0.836, 0.9992], ["Ga", 0.9987, 0.9998, 0.0007], ["Ga", 0.1673, 0.3348, 0.0013], ["Ga", 0.3357, 0.671, 0.0], ["Ga", 0.3324, 0.1676, 0.0004], ["Ga", 0.4971, 0.4958, 0.9987], ["Ga", 0.6661, 0.8344, 0.001], ["Ga", 0.5031, 0.0035, 0.9992], ["Ga", 0.6682, 0.3298, 0.0018], ["Ga", 0.833, 0.6653, 0.001], ["Ga", 0.8345, 0.1642, 0.9984], ["N", 0.1697, 0.6708, 0.013], ["N", 0.3351, 0.0021, 0.0122], ["N", 0.1662, 0.1665, 0.0132], ["N", 0.3362, 0.5038, 0.0123], ["N", 0.5001, 0.8368, 0.0132], ["N", 0.5005, 0.3325, 0.0129], ["N", 0.6633, 0.6644, 0.0123], ["N", 0.8331, 0.9992, 0.0133], ["N", 0.6696, 0.1649, 0.0131], ["N", 0.8362, 0.4989, 0.0131], ["N", 0.0018, 0.8334, 0.0121], ["N", 0.0001, 0.3343, 0.0122], ["Ga", 0.1673, 0.6675, 0.0516], ["Ga", 0.3339, 0.0002, 0.0513], ["Ga", 0.1667, 0.1665, 0.0519], ["Ga", 0.3345, 0.5012, 0.0514], ["Ga", 0.4998, 0.8341, 0.0517], ["Ga", 0.4999, 0.3334, 0.0517], ["Ga", 0.6656, 0.6661, 0.0514], ["Ga", 0.8332, 0.0004, 0.0517], ["Ga", 0.6671, 0.1657, 0.0516], ["Ga", 0.8342, 0.4998, 0.0518], ["Ga", 0.0007, 0.8335, 0.0514], ["Ga", 0.9993, 0.3332, 0.0513], ["N", 0.0, 0.5, 0.0644], ["N", 0.1667, 0.8333, 0.0644], ["N", 0.0, 0.0, 0.0644], ["N", 0.1667, 0.3333, 0.0644], ["N", 0.3333, 0.6667, 0.0644], ["N", 0.3333, 0.1667, 0.0644], ["N", 0.5, 0.5, 0.0644], ["N", 0.6667, 0.8333, 0.0644], ["N", 0.5, 0.0, 0.0644], ["N", 0.6667, 0.3333, 0.0644], ["N", 0.8333, 0.6667, 0.0644], ["N", 0.8333, 0.1667, 0.0644], ["Ga", 0.0, 0.5, 0.1034], ["Ga", 0.1667, 0.8333, 0.1034], ["Ga", 0.0, 0.0, 0.1034], ["Ga", 0.1667, 0.3333, 0.1034], ["Ga", 0.3333, 0.6667, 0.1034], ["Ga", 0.3333, 0.1667, 0.1034], ["Ga", 0.5, 0.5, 0.1034], ["Ga", 0.6667, 0.8333, 0.1034], ["Ga", 0.5, 0.0, 0.1034], ["Ga", 0.6667, 0.3333, 0.1034], ["Ga", 0.8333, 0.6667, 0.1034], ["Ga", 0.8333, 0.1667, 0.1034], ["N", 0.1667, 0.6667, 0.1161], ["N", 0.3333, 1.0, 0.1161], ["N", 0.1667, 0.1667, 0.1161], ["N", 0.3333, 0.5, 0.1161], ["N", 0.5, 0.8333, 0.1161], ["N", 0.5, 0.3333, 0.1161], ["N", 0.6667, 0.6667, 0.1161], ["N", 0.8333, 1.0, 0.1161], ["N", 0.6667, 0.1667, 0.1161], ["N", 0.8333, 0.5, 0.1161], ["N", 0.0, 0.8333, 0.1161], ["N", 1.0, 0.3333, 0.1161], ["Ga", 0.1667, 0.6667, 0.1551], ["Ga", 0.3333, 1.0, 0.1551], ["Ga", 0.1667, 0.1667, 0.1551], ["Ga", 0.3333, 0.5, 0.1551], ["Ga", 0.5, 0.8333, 0.1551], ["Ga", 0.5, 0.3333, 0.1551], ["Ga", 0.6667, 0.6667, 0.1551], ["Ga", 0.8333, 1.0, 0.1551], ["Ga", 0.6667, 0.1667, 0.1551], ["Ga", 0.8333, 0.5, 0.1551], ["Ga", 0.0, 0.8333, 0.1551], ["Ga", 1.0, 0.3333, 0.1551], ["N", 0.0, 0.5, 0.1678], ["N", 0.1667, 0.8333, 0.1678], ["N", 0.0, 0.0, 0.1678], ["N", 0.1667, 0.3333, 0.1678], ["N", 0.3333, 0.6667, 0.1678], ["N", 0.3333, 0.1667, 0.1678], ["N", 0.5, 0.5, 0.1678], ["N", 0.6667, 0.8333, 0.1678], ["N", 0.5, 0.0, 0.1678], ["N", 0.6667, 0.3333, 0.1678], ["N", 0.8333, 0.6667, 0.1678], ["N", 0.8333, 0.1667, 0.1678], ["Ga", 0.0, 0.5, 0.2068], ["Ga", 0.1667, 0.8333, 0.2068], ["Ga", 0.0, 0.0, 0.2068], ["Ga", 0.1667, 0.3333, 0.2068], ["Ga", 0.3333, 0.6667, 0.2068], ["Ga", 0.3333, 0.1667, 0.2068], ["Ga", 0.5, 0.5, 0.2068], ["Ga", 0.6667, 0.8333, 0.2068], ["Ga", 0.5, 0.0, 0.2068], ["Ga", 0.6667, 0.3333, 0.2068], ["Ga", 0.8333, 0.6667, 0.2068], ["Ga", 0.8333, 0.1667, 0.2068], ["N", 0.1667, 0.6667, 0.2195], ["N", 0.3333, 1.0, 0.2195], ["N", 0.1667, 0.1667, 0.2195], ["N", 0.3333, 0.5, 0.2195], ["N", 0.5, 0.8333, 0.2195], ["N", 0.5, 0.3333, 0.2195], ["N", 0.6667, 0.6667, 0.2195], ["N", 0.8333, 1.0, 0.2195], ["N", 0.6667, 0.1667, 0.2195], ["N", 0.8333, 0.5, 0.2195], ["N", 0.0, 0.8333, 0.2195], ["N", 1.0, 0.3333, 0.2195], ["H", 0.3333, 1.0, 0.2398], ["H", 0.1667, 0.1667, 0.2398], ["H", 0.3333, 0.5, 0.2398], ["H", 0.5, 0.8333, 0.2398], ["H", 0.6667, 0.6667, 0.2398], ["H", 0.6667, 0.1667, 0.2398], ["H", 0.8333, 0.5, 0.2398], ["H", 0.0, 0.8333, 0.2398], ["H", 1.0, 0.3333, 0.2398], ["O", 0.5148, 0.7202, 0.9141], ["Nb", 0.9251, 0.0788, 0.9379], ["O", 0.981, 0.0023, 0.9643], ["N", 0.4986, 0.4397, 0.6464], ["Zr", 0.6711, 0.4883, 0.9452], ["O", 0.3518, 0.8523, 0.9231], ["O", 0.3449, 0.7014, 0.9632], ["Nb", 0.8025, 0.3967, 0.707], ["O", 0.867, 0.7583, 0.6515], ["O", 0.364, 0.6518, 0.593], ["O", 0.9036, 0.0516, 0.6435], ["O", 0.4646, 0.9412, 0.5948], ["Nb", 0.8567, 0.3055, 0.769], ["O", 0.6231, 0.3934, 0.8183], ["Zr", 0.8597, 0.5684, 0.8928], ["N", 0.4584, 0.6716, 0.691], ["O", 0.528, 0.1375, 0.9144], ["Nb", 0.5289, 0.4374, 0.845], ["O", 0.4017, 0.0289, 0.8667], ["O", 0.1709, 0.8427, 0.5938], ["O", 0.4897, 0.5532, 0.8225], ["O", 0.8285, 0.9286, 0.914], ["Nb", 0.0348, 0.2031, 0.6148], ["Zr", 0.8261, 0.4853, 0.8289], ["O", 0.7398, 0.1396, 0.7397], ["N", 0.3802, 0.6208, 0.6409], ["O", 0.7096, 0.6054, 0.9117], ["Nb", 0.7657, 0.9662, 0.7946], ["O", 0.8266, 0.7193, 0.5946], ["O", 0.904, 0.9514, 0.815], ["O", 0.4458, 0.1528, 0.643], ["Nb", 0.2727, 0.0806, 0.8783], ["O", 0.2095, 0.2815, 0.6349], ["O", 0.3187, 0.1619, 0.963], ["O", 0.8092, 0.6352, 0.9654], ["N", 0.4369, 0.8904, 0.6438], ["Zr", 0.3053, 0.9602, 0.6203], ["O", 0.5118, 0.5849, 0.8717], ["O", 0.915, 0.4554, 0.8632], ["O", 0.709, 0.184, 0.8712], ["O", 0.643, 0.7944, 0.6418], ["Nb", 0.2871, 0.2993, 0.9392], ["N", 0.8364, 0.1568, 0.9609], ["O", 0.1973, 0.9501, 0.9045], ["O", 0.682, 0.0267, 0.6812], ["O", 0.3535, 0.1531, 0.597], ["O", 0.622, 0.2695, 0.695], ["Nb", 0.3122, 0.5432, 0.8889], ["Nb", 0.8569, 0.153, 0.6693], ["N", 0.1533, 0.3584, 0.5921], ["Nb", 0.3196, 0.4554, 0.6153], ["O", 0.3822, 0.277, 0.8587], ["Nb", 0.5204, 0.7214, 0.8407], ["Nb", 0.3511, 0.7544, 0.6758], ["O", 0.9248, 0.153, 0.8561], ["O", 0.7279, 0.7905, 0.8509], ["O", 0.196, 0.3408, 0.9654], ["O", 0.2229, 0.5901, 0.9139], ["Zr", 0.8325, 0.8497, 0.621], ["O", 0.4872, 0.4529, 0.9616], ["Nb", 0.5273, 0.6234, 0.6618], ["Nb", 0.4961, 0.8049, 0.6167], ["N", 0.8113, 0.9443, 0.7601], ["Zr", 0.5405, 0.0903, 0.672], ["O", 0.5089, 0.0172, 0.9619], ["Nb", 0.5616, 0.0308, 0.8842], ["Nb", 0.4996, 0.3175, 0.6205], ["O", 0.877, 0.5785, 0.6953], ["Nb", 0.5084, 0.8342, 0.941], ["Zr", 0.9959, 0.6897, 0.6621], ["O", 0.3425, 0.6578, 0.8551], ["O", 0.4027, 0.9227, 0.694], ["O", 0.9963, 0.2681, 0.7552], ["O", 0.8614, 0.1934, 0.5965], ["O", 0.1606, 0.652, 0.6768], ["O", 0.5749, 0.8796, 0.8691], ["O", 0.8904, 0.2282, 0.911], ["O", 0.6686, 0.3397, 0.6009], ["O", 0.0308, 0.6667, 0.9155], ["Nb", 0.9375, 0.2867, 0.8755], ["O", 0.9955, 0.0271, 0.5967], ["O", 0.6679, 0.3184, 0.9648], ["O", 0.0473, 0.5448, 0.9639], ["O", 0.7707, 0.4078, 0.9186], ["O", 0.9251, 0.6984, 0.8267], ["O", 0.7228, 0.2014, 0.6463], ["O", 0.1617, 0.8677, 0.6483], ["O", 0.1148, 0.9965, 0.8544], ["O", 0.9002, 0.417, 0.8007], ["Zr", 0.3446, 0.0296, 0.9362], ["N", 0.4527, 0.4387, 0.5947], ["O", 0.9048, 0.3205, 0.6924], ["O", 0.8983, 0.7696, 0.8788], ["O", 0.3582, 0.4397, 0.9131], ["O", 0.1911, 0.8475, 0.9617], ["O", 0.705, 0.5033, 0.8624], ["O", 0.7644, 0.1325, 0.7939], ["O", 0.6674, 0.8594, 0.595], ["O", 0.1073, 0.1876, 0.9229], ["O", 0.5838, 0.8314, 0.809], ["Nb", 0.1621, 0.6826, 0.9401], ["O", 0.8919, 0.5068, 0.6421], ["Zr", 0.7003, 0.7614, 0.8928], ["Zr", 0.716, 0.2093, 0.9365], ["Nb", 0.8764, 0.0982, 0.7356], ["O", 0.9618, 0.4715, 0.5933], ["O", 0.1461, 0.3972, 0.8757], ["O", 0.9308, 0.0951, 0.7], ["O", 0.9826, 0.312, 0.6402], ["Nb", 0.8523, 0.3574, 0.6205], ["N", 0.8204, 0.4091, 0.7454], ["Nb", 0.9311, 0.8511, 0.8437], ["O", 0.6389, 0.8381, 0.9648], ["O", 0.6387, 0.0001, 0.9182], ["O", 0.342, 0.1971, 0.9122]]}, "definitions": "The barrier for holes is the channel's valence edge less the insulator's, and that for electrons is the insulator's conduction edge less the channel's. By our own rule, the glass's valence edge passes over one filled level for every 20 anions, which in oxides usually puts it 0.2 to 0.7 eV under the highest, and with nitrogen can put it further. Its conduction edge passes over up to as many empty levels that are spread over fewer than ten atoms.", "run_times": ["r²SCAN and HSE06 on the channel's crystal (4 atoms): 11 s on 16 vCPUs (Intel Xeon).", "melt, quench and vibrations of the glass with PET-MAD, 6 runs (97 atoms): 1,250 to 1,860 s each on 4 vCPUs (AMD EPYC, Intel Xeon).", "r²SCAN relaxation of the glass in the DFT code, 6 runs (97 atoms): 239 to 805 s each on 16 vCPUs (AMD EPYC, Intel Xeon).", "levels of the glass in the DFT code, once with HSE06 and twice with dielectric-dependent PBE0, 6 runs (97 atoms): 203 to 1,897 s each on 16 vCPUs (AMD EPYC, Intel Xeon).", "melt and quench of the insulator on the channel with PET-MAD, 10 runs (283 atoms): 736 to 1,772 s each on 16 vCPUs (AMD EPYC, Intel Xeon).", "r²SCAN relaxation of the stack in the DFT code, 10 runs (373 atoms): 384 to 785 s each on 16 vCPUs (AMD EPYC, Intel Xeon)."]}